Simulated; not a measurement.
{"formula": "Sc2Te3", "space_group": "Fddd", "property": "electric field gradients and quadrupole couplings", "method": {"name": "r²SCAN+rVV10", "program": "dft", "known_error": "In our tests on 74 crystals, 83 quadrupole couplings of various elements lay typically 10% from the measured ones, and within 25% four times in five, though small ones can be far off."}, "notes": ["The gradients are for atoms at rest. Vzz is the tensor's principal value of largest size. A coupling is the size of eQVzz/h, for the isotope's tabulated quadrupole moment Q (Stone, IAEA, INDC(NDS)-0833, 2021). A site's number counts its element's sites in the structure's order.", "Spin–orbit coupling is left out, which can move the gradients at and beside Te. In our tests it moved some heavy elements' by next to nothing, and Bi's in Bi₂Se₃ by over half.", "The remaining notes are on the crystal's structure and ground state.", "With spin–orbit coupling a gap in r²SCAN+rVV10 is usually too narrow, so it needn't be nearer the real one than the gap without."], "caution": "The crystal's structure or ground state is in some doubt; see the notes after the results.", "structure": {"origin_choice": 2, "cell": {"a": 8.254, "b": 11.663, "c": 24.683}, "sites": [["Sc", "16g", 0.125, 0.125, 0.0429], ["Sc", "16g", 0.125, 0.125, 0.3746], ["Te", "16e", 0.378, 0.125, 0.125], ["Te", "32h", 0.1247, 0.375, 0.5419]], "relaxed_in": "r²SCAN+rVV10", "starting_structure": "a measured one from the Crystallography Open Database"}, "values": {"sites": {"Sc1": {"Vzz_1e21_V_per_m2": -1.02, "asymmetry": 0.62, "Vzz_axis": "towards a neighbouring Te", "isotope": "45Sc", "quadrupole_coupling_size_MHz": 5.43, "highest_NQR_line_MHz": 1.12}, "Sc2": {"Vzz_1e21_V_per_m2": 1.09, "asymmetry": 0.1, "Vzz_axis": "at 79° to its shortest bond (to Te)", "isotope": "45Sc", "quadrupole_coupling_size_MHz": 5.78, "highest_NQR_line_MHz": 1.24}, "Te1": {"Vzz_1e21_V_per_m2": 4.78, "asymmetry": 0.43}, "Te2": {"Vzz_1e21_V_per_m2": 4.37, "asymmetry": 0.3}}}, "ground_state": {"method": "r²SCAN+rVV10", "program": "dft", "energy_above_hull_meV_per_atom": 0, "magnetic_order": "none"}, "notes_on_the_results": {"notes": ["The remaining notes are on the crystal's structure and ground state.", "In r²SCAN+rVV10, a gap as narrow as this crystal's is often half the real one, or less."]}, "run_times": {"this_property": ["r²SCAN+rVV10 single point with electric field gradients (20 atoms, 96 k-points): 11 s on 16 vCPUs (AMD EPYC)."]}}